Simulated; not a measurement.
{"formula": "Y5Pd2In", "space_group": "I4/mcm", "property": "plasma frequency and Fermi velocity", "method": {"name": "r²SCAN", "program": "The DFT code and BoltzTraP2 26.3.1", "known_error": "In our tests on 28 metals, its plasma frequencies missed the measured ones by 13% in the median and were mostly too high, most of all in the magnets Fe and FeSn, at 1.7 and 2.6 times the measured."}, "notes": ["BoltzTraP2 interpolated the bands from 2326 irreducible k-points. The sums over the Fermi surface are at 300 K, without spin–orbit coupling. The plasma frequency is Drude's, unscreened. All electrons are taken to have one mean free path λ, which isn't calculated. Correlations that make electrons heavier are left out.", "These are the figures of the magnetic order that is given, and can change much with that order."], "caution": "The crystal's structure or ground state is in some doubt; see the notes after the results.", "structure": {"cell": {"a": 7.845, "c": 13.588}, "sites": [["Y", "4c", 0, 0, 0], ["Y", "16l", 0.1592, 0.6592, 0.1401], ["Pd", "8h", 0.3668, 0.8668, 0], ["In", "4a", 0, 0, 0.25]], "relaxed_in": "r²SCAN", "starting_structure": "a calculated one from the Alexandria database"}, "values": {"plasma_frequency_eV": 2.11, "rms_fermi_velocity_1e5_m_per_s": 2.17, "resistivity_times_mean_free_path_1e-16_ohm_m2": 26.5, "lowest_plasma_frequency_eV": 2.07, "highest_plasma_frequency_eV": 2.2, "resistivity_times_mean_free_path_along_best_axis_1e-16_ohm_m2": 25.0, "resistivity_times_mean_free_path_along_worst_axis_1e-16_ohm_m2": 27.3, "spin_polarisation_of_current_percent": -7}, "ground_state": {"method": "r²SCAN", "program": "dft", "energy_above_hull_meV_per_atom": 16, "magnetic_order": "ferromagnetic", "kind_of_order_is_decided_in_this_method": false}, "notes_on_the_results": {"notes": ["The plasma frequency is 2.07 eV in the ab plane and 2.20 along c, with a root mean square of 2.11.", "The resistivity times λ is 27.3 × 10⁻¹⁶ Ω m² in the ab plane and 25.0 along c, with a harmonic mean of 26.5.", "The mean plasma frequency is 1.44 eV for the majority spin and 1.54 eV for the minority spin, which add in squares. In these sums the two spins have 0.49 and 0.45 states per eV and atom, with root-mean-square velocities of 2.06 and 2.30 × 10⁵ m/s. With one relaxation time, the current's spin polarisation is 7%, in favour of the minority spin.", "The remaining notes are on the crystal's structure and ground state.", "The magnetic order is undecided, since a rougher run with opposed spins, which are slight within the atomic spheres, ended near or below parallel spins and wasn't followed up. DFT often gives a metal weak moments that the real one lacks, so this one's may not be real."]}, "run_times": {"this_property": ["r²SCAN single point with band energies, 16 runs (16 atoms, 245 k-points, spin-polarised): from 28 s (bands at 27 k-points) to 2.6 min (bands at 330 k-points) on 16 vCPUs, summing to 30 min.", "BoltzTraP2, band interpolation and Boltzmann transport, 6 runs (16 atoms, 20 bands): from 3 s (27 irreducible k-points) to 66 s (2,326 irreducible k-points) on 4 vCPUs (AMD EPYC), summing to 93 s.", "Together these used 8.1 vCPU-hours."]}}